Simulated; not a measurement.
{"formula": "AgGa2Al6", "space_group": "C2/c", "property": "plasma frequency and Fermi velocity", "method": {"name": "r²SCAN", "program": "The DFT code and BoltzTraP2 26.3.1", "known_error": "In our tests on 28 metals, its plasma frequencies missed the measured ones by 13% in the median and were mostly too high, most of all in the magnets Fe and FeSn, at 1.7 and 2.6 times the measured."}, "notes": ["BoltzTraP2 interpolated the bands from 12196 irreducible k-points. The sums over the Fermi surface are at 300 K, without spin–orbit coupling. The plasma frequency is Drude's, unscreened. All electrons are taken to have one mean free path λ, which isn't calculated. Correlations that make electrons heavier are left out."], "values": {"plasma_frequency_eV": 5.7, "rms_fermi_velocity_1e5_m_per_s": 7.72, "resistivity_times_mean_free_path_1e-16_ohm_m2": 12.6, "lowest_plasma_frequency_eV": 5.43, "highest_plasma_frequency_eV": 5.94, "resistivity_times_mean_free_path_along_best_axis_1e-16_ohm_m2": 12.2, "resistivity_times_mean_free_path_along_worst_axis_1e-16_ohm_m2": 13.5}, "structure": {"cell": {"a": 9.587, "b": 10.332, "c": 6.507, "beta": 99.57}, "sites": [["Ag", "4e", 0, 0.1095, 0.25], ["Ga", "8f", 0.1339, 0.4327, 0.3398], ["Al", "8f", 0.0519, 0.3072, 0.9659], ["Al", "8f", 0.1682, 0.0748, 0.9119], ["Al", "8f", 0.2367, 0.3077, 0.697]], "relaxed_in": "r²SCAN", "starting_structure": "a calculated one from the Alexandria database"}, "ground_state": {"method": "r²SCAN", "program": "dft", "energy_above_hull_meV_per_atom": 140, "magnetic_order": "none"}, "notes_on_the_results": {"notes": ["The plasma frequency is 5.94 eV at 13° from the normal to the bc plane, 5.71 along b and 5.43 at 13° from c, with a root mean square of 5.70. On their own k-mesh, these sums have 0.37 states per eV and atom at the Fermi level.", "The resistivity times λ is 12.2 × 10⁻¹⁶ Ω m² at 7° from the normal to the bc plane, 12.3 along b and 13.5 at 7° from c, with a harmonic mean of 12.6."]}, "run_times": {"this_property": ["r²SCAN single point with band energies, 20 runs (18 atoms, 144 k-points): from 17 s (bands at 320 k-points) to 2.5 min (bands at 1,286 k-points) on 16 vCPUs, summing to 21 min.", "BoltzTraP2, band interpolation and Boltzmann transport, 4 runs (18 atoms, 8 bands): from 4 s (78 irreducible k-points) to 15 s (1,370 irreducible k-points) on 4 vCPUs (AMD EPYC), summing to 32 s.", "BoltzTraP2, band interpolation and Boltzmann transport, 2 runs (18 atoms, 8 bands): 36 s (3,857 irreducible k-points) and 7.9 min (12,196 irreducible k-points) on 32 vCPUs.", "Together these used 10 vCPU-hours."]}}